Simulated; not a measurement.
{"formula": "CsKEu2Sb2", "space_group": "P4mm", "property": "magnetic ground state among collinear orders", "method": {"name": "r²SCAN+rVV10", "program": "dft", "known_error": "On compounds whose moments are Eu's in our tests, it told rightly whether a magnet has a net moment or is an antiferromagnet in 40 of 65, gave a net moment to 25 of the 51 antiferromagnets, and gave moments to all 6 that have no magnetic order. Its competing phases and elements may have used any of our builds. Put on one zero, their energies agreed within 0.13 meV per atom in nine of ten, but about one magnetic run in fifty ended in another state."}, "notes": ["The moments are spins alone, and a site's is that within a sphere whose radius is about 0.4 of its atom's shortest bond.", "A label such as Sb1 counts that element's sites, in the structure's order.", "The values with spin–orbit coupling rest on a further run, with no atom moved and the spins started along c. All the others leave it out.", "r²SCAN can make the volume of a compound of divalent Eu 5% too small.", "r²SCAN puts europium's filled 4f states too high, so the real gap may be much wider than r²SCAN's.", "With spin–orbit coupling a gap in r²SCAN+rVV10 is usually too narrow, so it needn't be nearer the real one than the gap without."], "caution": "Some of these results are doubtful; see the notes after them.", "values": {"magnetic_order": "ferromagnetic", "kind_of_order_is_decided_in_this_method": false, "net_moment_μB_per_formula_unit": 14.0, "magnetisation_T": 0.63, "site_moments_μB": {"Eu": 6.91, "Sb1": -0.07, "Sb2": -0.07}, "with_spin_orbit": {"sizes_of_spin_moments_μB": {"Eu": 6.88}, "net_spin_moment_μB_per_formula_unit": 13.96}, "without_it_on_the_same_k_points": {"sizes_of_spin_moments_μB": {"Eu": 6.91}, "net_spin_moment_μB_per_formula_unit": 14.0}, "list_of_orders": [{"order": "parallel spins", "energy_meV_per_magnetic_atom": 0}, {"order": "spins opposed in none of the Eu–Eu pairs at 3.88 Å, none at 5.49 Å and all at 8.60 Å", "energy_meV_per_magnetic_atom": 0.7}, {"order": "spins opposed in 1/4 of the Eu–Eu pairs at 3.88 Å, half at 5.49 Å and none at 8.60 Å", "energy_meV_per_magnetic_atom": 2.9}, {"order": "spins opposed in half of the Eu–Eu pairs at 3.88 Å, all at 5.49 Å and none at 8.60 Å", "energy_meV_per_magnetic_atom": 5.2}, {"order": "spins opposed in all of the Eu–Eu pairs at 3.88 Å, none at 5.49 Å and all at 8.60 Å", "energy_meV_per_magnetic_atom": 17.7}]}, "structure": {"cell": {"a": 5.492, "c": 8.601}, "sites": [["Cs", "1a", 0, 0, 0], ["K", "1b", 0.5, 0.5, 0.2618], ["Eu", "2c", 0.5, 0, 0.6328], ["Sb", "1a", 0, 0, 0.4321], ["Sb", "1b", 0.5, 0.5, 0.8379]], "relaxed_in": "r²SCAN+rVV10", "starting_structure": "a calculated one from the Open Quantum Materials Database"}, "ground_state": {"method": "r²SCAN+rVV10", "program": "dft", "energy_above_hull_meV_per_atom": 45}, "notes_on_the_results": {"notes": ["By their coarse meshes of k-points, the list's energies can be several meV off.", "The magnetic order is undecided, since the lowest states are too close to rank with confidence. One of them has opposed spins and no net moment, and the values are for another.", "This is the lowest state found from nine collinear starts. The list's distances and energies, per Eu, are from rougher runs with fewer k-points, on the structure relaxed from parallel spins. With the full k-points, and relaxed only where that promised a gain, the best other state lies 0.8 meV per Eu higher. The gap depends on the order: in r²SCAN+rVV10 and on the same k-points, another state, with opposed spins and no net moment, has a gap that is 0.11 eV wider. The list leaves out further states, from +5.3 up."]}}